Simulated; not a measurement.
{"formula": "ZnInMoF6", "space_group": "P312", "property": "magnetic ordering temperature, exchange couplings and magnons", "method": {"name": "r²SCAN+U (U = 2.7 eV on Mo) fit to collinear orders' energies, with a classical Monte Carlo", "program": "The DFT code and UppASD 6.0.2", "known_error": "On oxides and fluorides with a U it was mostly too low, and came within a quarter of the measured ordering temperature for 7 of 9 in our first test but only 1 of 11 in a second, where it gave 0.1 to 2 times the measured one, and it was far too high for a ferromagnetic iodide."}, "notes": ["These values belong to the calculated collinear order, which may well not be the real one, and another order would have others.", "The couplings are from the energies of collinear orders, with the relaxed crystal held. 14 runs were made, in cells of up to 36 atoms. The k-meshes have 16 to 48 points.", "The model leaves out anisotropy, which can hold a collinear order against a small gain.", "The Curie–Weiss temperature is much rougher than an ordering temperature, and can have the wrong sign where couplings compete.", "A coupling's neighbours are the number of such pairs that an atom of its first site has, on average.", "With the same couplings, quantum spins S would have mean-field and Curie–Weiss temperatures (S + 1)/S times as large as these classical ones.", "With a U the couplings and magnons may still be too strong. Classical spins order too low, which can hide that in the temperature.", "The remaining notes are on the crystal's structure and ground state.", "The gap in r²SCAN+U may be too narrow, but a U on Mo or W can also open a gap in a crystal that is really a metal.", "r²SCAN+U can choose the wrong magnetic order, or give one to a crystal that really has none."], "caution": "Some of these results are doubtful; see the notes after them.", "structure": {"cell": {"a": 5.499, "c": 5.883}, "sites": [["Zn", "1a", 0, 0, 0], ["In", "1d", "1/3", "2/3", 0.5], ["Mo", "1e", "2/3", "1/3", 0], ["F", "6l", 0.3293, 0.0308, 0.1842]], "relaxed_in": "r²SCAN+U (U = 2.7 eV on Mo)", "starting_structure": "a calculated one from the Alexandria database"}, "values": {"curie_temperature_K": null, "mean_field_temperature_K": null, "curie_weiss_temperature_K": -1.2, "model_keeps_the_order": false, "magnon_bandwidth_meV": null, "mean_spins_with_what_they_induce_μB": {"Mo": 3.0}, "chief_couplings": [{"pair": "Mo–Mo", "distance_Å": 5.5, "neighbours": 6, "J_meV": -0.06}, {"pair": "Mo–Mo", "distance_Å": 5.88, "neighbours": 2, "J_meV": 0.0}, {"pair": "Mo–Mo", "distance_Å": 8.05, "neighbours": 6, "J_meV": 0.01}, {"pair": "Mo–Mo", "distance_Å": 8.05, "neighbours": 6, "J_meV": 0.0}]}, "ground_state": {"method": "r²SCAN+U", "program": "dft", "energy_above_hull_meV_per_atom": 63, "magnetic_order": "ferromagnetic", "kind_of_order_is_decided_in_this_method": false}, "notes_on_the_results": {"notes": ["They are fitted to E = −Σ J e·e over pairs of unit vectors, so a positive J favours parallel spins. There are 4 couplings, out to 8.1 Å, which take in those of longer bonds. The fit misses the energies by 0.00 meV per spin, where those energies span 0.26 meV per spin. One of the orders lies 0.22 meV per spin below the calculated order.", "All of one atom's couplings add up to: Mo −0.30 meV.", "Cooled in UppASD, the model ends in a spiral with a period of about 7.3 Å, 0.25 meV per spin below this order. In that state the Mo–Mo pairs at 5.50 Å that are parallel in this order have a mean cosine of −0.50, and the Mo–Mo pairs at 8.05 Å that are parallel in this order have a mean cosine of +0.36.", "In a classical Monte Carlo (UppASD) the cooled state orders at 0.43 K, against 0.80 K in mean field. Since that state isn't the collinear order that was calculated, neither of its temperatures is given as a value.", "The remaining notes are on the crystal's structure and ground state.", "The lowest calculated mixture of competing phases rests on the fitted energy of Mo, with which that metal's compounds are usually off by 0.1 eV for each of its atoms, and seldom by over 0.3. Alloys and other metal-rich compounds of Mo are left out in r²SCAN+U, and one of them might lower the mixture.", "The magnetic order is undecided, since the lowest states are too close to rank with confidence.", "The gap depends on the order: in r²SCAN+U and on the same k-points, another state, with opposed spins and no net moment, has a gap that is 0.21 eV wider."]}, "run_times": {"this_property": ["r²SCAN+U single point, 6 runs (18 atoms, spin-polarised): from 17 s (48 k-points) to 26 s (36 k-points) on 4 vCPUs (AMD EPYC), summing to 2.3 min.", "r²SCAN+U single point, 8 runs (36 atoms, spin-polarised): from 11 s (18 k-points) to 23 s (16 k-points) on 16 vCPUs, summing to 2.3 min.", "UppASD, classical Heisenberg Monte Carlo temperature scan with the model's ground state (1 spin and 10 couplings per cell, supercells of some thousands of spins): 30 s on 16 vCPUs (AMD EPYC).", "Together these used 54 vCPU-minutes."]}}